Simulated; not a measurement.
{"formula": "BiSF", "space_group": "P3m1", "property": "relaxed structure and formation energy", "method": {"name": "r²SCAN+rVV10", "program": "dft", "known_error": "On layered crystals in our tests, it missed measured formation enthalpies by 0.08 eV per atom and volumes by 1.9% on average; but in 131 F-rich crystals, r²SCAN+rVV10, mostly without a U, made every volume smaller than the measured one, by 6% on average. Its competing phases and elements may have used any of our builds. Put on one zero, their energies agreed within 0.13 meV per atom in nine of ten, but about one magnetic run in fifty ended in another state."}, "notes": ["The values with spin–orbit coupling rest on a further run, with no atom moved. All the others leave it out. In our tests on four compounds of Pb, formation energies lay 0.12 eV per atom below measured enthalpies on average without the coupling, and 0.03 below with it.", "The hull is built from a list of measured and predicted phases of these elements, in the same method. Most of those were relaxed by a learned potential and then loosely by DFT, which in a few left the potential's cell as it was.", "Without spin–orbit coupling, which lowers free atoms of Tl, Pb, Bi and Po, the cohesive energy is too high.", "The formation energy is relative to rhombohedral Bi, orthorhombic S₈ and F₂ molecules.", "Our list of phases has no other structure of this formula, so none was compared.", "Without spin–orbit coupling, the gap in r²SCAN+rVV10 of a compound of Pb, Bi or Po can be far wider than the real one, as it is in PbTe and Bi₂Te₃.", "With spin–orbit coupling a gap in r²SCAN+rVV10 is usually too narrow, so it needn't be nearer the real one than the gap without."], "caution": "Some of these results are doubtful; see the notes after them.", "structure": {"cell": {"a": 4.012, "c": 4.305}, "sites": [["Bi", "1a", 0, 0, 0], ["S", "1b", "1/3", "2/3", 0.3455], ["F", "1c", "2/3", "1/3", 0.8399]], "relaxed_in": "r²SCAN+rVV10", "before_relaxation": {"source": "a calculated one from the Alexandria database", "space_group": "P3m1", "cell": {"a": 3.972, "c": 5.119}, "sites": [["Bi", "1a", 0, 0, 0], ["S", "1b", "1/3", "2/3", 0.2927], ["F", "1c", "2/3", "1/3", 0.8161]]}}, "values": {"formation_energy_eV_per_atom": -1.366, "energy_above_hull_meV_per_atom": 73, "cohesive_energy_eV_per_atom": 3.54, "band_gap_eV": 1.77, "gap_is_direct": false, "least_direct_gap_eV": 1.85, "density_g_per_cm3": 7.19, "volume_Å3_per_atom": 20.01, "magnetic_order": "none", "formation_energy_with_spin_orbit_eV_per_atom": -1.236, "band_gap_with_spin_orbit_eV": 1.19, "least_direct_gap_with_spin_orbit_eV": 1.22, "dimensions_of_bonding": 2, "is_polar": true, "nearest_neighbours_Å": {"Bi–F": 2.42, "Bi–S": 2.75}, "neighbours": {"Bi": "3 F at 2.42 Å and 3 S at 2.75 Å", "S": "3 Bi at 2.75 Å", "F": "3 Bi at 2.42 Å"}, "lowest_mixture_of_other_formulas": [{"formula": "Bi2S3", "space_group": "Pnma", "share_of_atoms": 0.556, "formation_energy_eV_per_atom": -0.454, "structure_is_from": "the Materials Project"}, {"formula": "BiF3", "space_group": "Pnma", "share_of_atoms": 0.444, "formation_energy_eV_per_atom": -2.671, "structure_is_from": "the Materials Project"}], "energy_above_that_mixture_meV_per_atom": 73}, "notes_on_the_results": {"notes": ["DFT reaches this structure both by itself and after a learned potential has taken the relaxation's first steps. No distortion of lower symmetry was looked for, except any that an order of spins or orbitals brings, so the crystal may be unstable against one.", "The crystal's relaxation moved far from the starting structure.", "Through its 3 S and 3 F, Bi shares edges with 6 Bi.", "The strongest bonds, judged by their lengths, form layers, and the shortest contact between those is S–F at 3.15 Å.", "No moments survive from a start with parallel spins.", "The band gap is indirect, from a point near k = (0, 0.07, 0.5) to A. At their nearest, the two edges' k-points lie 0.13 Å⁻¹ apart. The least direct gap lies at A. Here k is in the reciprocal axes of the conventional cell."]}, "run_times": {"relaxation_and_ground_state": ["The learned potential PET-MAD, first guess at the structure, which DFT may not use (3 atoms): 16 s on 4 vCPUs (AMD EPYC).", "r²SCAN+rVV10 single point, 3 runs (3 atoms): from 4 s (5×5×5 k-mesh) to 6 s (144 k-points, spin-polarised) on 4 vCPUs (AMD EPYC), summing to 15 s.", "r²SCAN+rVV10 relaxation, 5 runs (3 atoms): from 4 s (144 k-points, 2 steps) to 10 s (9×9×9 k-mesh, 4 steps) on 4 vCPUs (AMD EPYC), summing to 34 s.", "r²SCAN+rVV10 single point with band energies, 2 runs (3 atoms, 144 k-points): 5 s (bands at 19 k-points) and 6 s (bands at 128 k-points) on 4 vCPUs (AMD EPYC).", "r²SCAN+rVV10+SOC single point with band energies, 2 runs (3 atoms, 5×5×5 k-mesh): 5 s (bands at 11 k-points) and 11 s (with a search for the band edges over many further k-points) on 4 vCPUs (AMD EPYC).", "Together these used 6.1 vCPU-minutes."]}}